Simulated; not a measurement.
{"formula": "Gd3CuSnS7", "space_group": "P6_3", "property": "lattice thermal conductivity", "of": {"temperature_K": 600}, "method": {"name": "the phonons' Boltzmann equation with three-phonon, four-phonon and isotope scattering but none by spins, and wave-like tunnelling between branches, on forces from r²SCAN", "program": "The DFT code, phono3py 4.13 and FourPhonon 1.3, with our own scripts for the force constants", "known_error": "In our test of r²SCAN near 300 K on 7 crystals with such strongly damped phonons, it was typically a factor of 1.4 from the measured value, and mostly too low. None of those was a metal or a magnet, or held hydrogen."}, "notes": ["The crystal is taken as perfectly ordered, and any mixing of its elements on one kind of site, as in a solid solution, would usually lower the conductivity, and greatly if their masses differ widely.", "The conductivity is a mean over directions, for the perfect lattice as it is at 0 K, whether or not that survives to this temperature.", "The force constants were fitted to the forces in 58 randomly displaced supercells, with Born charges found by perturbation theory with PBEsol, on the crystal as relaxed in that.", "The strongest bonds set the cubic forces' share, which says little of a loosely held atom.", "The carriers' medians are weighted by the heat that each mode carries, and that of the free path needn't be the product of the other two. These medians follow whichever modes still carry the heat, so more scattering can raise them.", "Branches are counted from the lowest at each wavevector.", "The phonons' mesh has 225 wavevectors, and a listed mode's share of the heat is that of all its equivalent wavevectors together. The modes nearest Γ also stand for the longer waves that the mesh misses, so their shares, and those of the lowest frequencies, depend on the mesh.", "Tunnelling between branches is in the conductivity, and is left out of the shares of the heat and of the medians.", "An element's sites are numbered in the order in which the structure lists them.", "The heat capacity and the diffusivity too are the vibrations' alone.", "Wavevectors q are in the reciprocal axes of the conventional cell.", "The values leave out spin–orbit coupling.", "The remaining notes are on the crystal's structure and ground state.", "The gap in r²SCAN is typically 20 to 30% too narrow, by our tests.", "r²SCAN can choose the wrong magnetic order, or give one to a crystal that really has none."], "caution": "Some of these results are doubtful; see the notes after them.", "structure": {"cell": {"a": 9.825, "c": 6.261}, "sites": [["Gd", "6c", 0.151, 0.3601, 0], ["Cu", "2a", 0, 0, 0.1086], ["Sn", "2b", "1/3", "2/3", 0.4331], ["S", "2b", "1/3", "2/3", 0.8132], ["S", "6c", 0.0836, 0.5622, 0.2573], ["S", "6c", 0.1133, 0.2588, 0.5777]], "relaxed_in": "r²SCAN", "starting_structure": "a calculated one from the Materials Project"}, "values": {"conductivity_W_per_m_K": 0.67, "conductivity_by_axis_W_per_m_K": {"a": 0.62, "b": 0.62, "c": 0.77}, "isotopically_pure_conductivity_W_per_m_K": 0.68, "conductivity_in_100_nm_grains_W_per_m_K": 0.6, "conductivity_by_axis_within_one_100_nm_grain_W_per_m_K": {"a": 0.56, "b": 0.56, "c": 0.67}, "frequency_below_which_heat_is_carried_in_100_nm_grains_cm-1": {"50%": 34, "90%": 89}, "percent_of_heat_by_the_lowest_three_branches_in_100_nm_grains": 64, "lattice_thermal_diffusivity_mm2_per_s": 0.36, "isochoric_heat_capacity_MJ_per_m3_K": 1.86, "heat_carriers": {"median_free_path_nm": 11, "median_speed_km_per_s": 1.9, "median_lifetime_ps": 5.6, "percent_of_heat_capacity_that_carries_half_the_heat": 0.57}, "frequency_below_which_heat_is_carried_cm-1": {"50%": 33, "90%": 79}, "percent_of_heat_by_frequency_cm-1": {"0 to 20": 25, "20 to 40": 40, "40 to 60": 13, "60 to 80": 11, "80 to 100": 2, "100 to 120": 3, "over 120": 5}, "percent_of_heat_by_branch": {"1": 30, "2": 26, "3": 14, "4": 6, "5": 2, "6": 2, "7 to 72": 21}, "modes_that_carry_the_most_heat": [{"branch": 1, "at": "q = (1/5, 0, 0)", "equivalent_wavevectors": 6, "frequency_cm-1": 19, "speed_km_per_s": 2.3, "lifetime_ps": 15, "percent_of_heat": 7.3}, {"branch": 2, "at": "q = (1/5, 0, 1/9)", "equivalent_wavevectors": 12, "frequency_cm-1": 24, "speed_km_per_s": 2.2, "lifetime_ps": 7.8, "percent_of_heat": 5.6}, {"branch": 2, "at": "q = (1/5, 0, 0)", "equivalent_wavevectors": 6, "frequency_cm-1": 20, "speed_km_per_s": 2.3, "lifetime_ps": 11, "percent_of_heat": 5.5}, {"branch": 1, "at": "q = (1/5, 0, 1/9)", "equivalent_wavevectors": 12, "frequency_cm-1": 19, "speed_km_per_s": 1.8, "lifetime_ps": 11, "percent_of_heat": 5.5}, {"branch": 3, "at": "q = (1/5, 0, 0)", "equivalent_wavevectors": 6, "frequency_cm-1": 33, "speed_km_per_s": 3.2, "lifetime_ps": 5.8, "percent_of_heat": 5.4}, {"branch": 3, "at": "q = (0, 0, 1/9)", "equivalent_wavevectors": 2, "frequency_cm-1": 21, "speed_km_per_s": 3.5, "lifetime_ps": 17, "percent_of_heat": 4.8}, {"branch": 2, "at": "q = (0, 0, 1/9)", "equivalent_wavevectors": 2, "frequency_cm-1": 14, "speed_km_per_s": 2.4, "lifetime_ps": 29, "percent_of_heat": 3.7}, {"branch": 1, "at": "q = (0, 0, 1/9)", "equivalent_wavevectors": 2, "frequency_cm-1": 14, "speed_km_per_s": 2.3, "lifetime_ps": 29, "percent_of_heat": 3.5}], "heat_capacity_weighted_anharmonic_linewidth_percent_of_frequency": 4.9, "cubic_forces_at_classical_thermal_displacements_percent_of_harmonic": 26, "four_phonon_percent_of_heat_carrying_phonons_scattering": 13, "tunnelling_percent_of_conductivity": 31}, "ground_state": {"method": "r²SCAN", "program": "dft", "energy_above_hull_meV_per_atom": 0, "magnetic_order": "ferrimagnetic", "kind_of_order_is_decided_in_this_method": false}, "notes_on_the_results": {"notes": ["The forces are those of the ferrimagnetic state that was calculated, at 0 K. Its spins then have less symmetry than the crystal, so the fit averages the force constants over their domains, and misses the harmonic forces by 0.6%. Heat that the spins carry is left out, and so is their scattering of phonons. That scattering would lower the lattice's part, above all where the spins are disordered. In our test at 300 K, MnF₂, MnO and MnTe, and NiO and Fe₂O₃ with a U, came out at 0.7 to 1.4 times their measured conductivities, but Cr₂O₃ at 3.4 times.", "The conductivity would be 12% higher without four-phonon scattering, and unchanged in the relaxation-time approximation.", "Our own correction for the longest sound waves, which phono3py's mesh samples poorly, gives 12% of the conductivity.", "The grains' walls are taken to scatter every phonon. The conductivity in grains includes 0.21 W/(m K) of tunnelling, which was calculated again with the walls' scattering added to the modes' widths. The values by axis within one grain include tunnelling.", "Tunnelling isn't calculated again for the mean values without four-phonon scattering and with one isotope of each element, but is held at 0.21 W/(m K).", "By the fitted force constants, the lowest optical mode at Γ is 37 cm⁻¹, moving the atoms mostly perpendicular to c, with 87% of its kinetic energy on Gd and 12% on S; and the lowest mode of the waves that double the cell, at M, is 37 cm⁻¹, moving the atoms mostly perpendicular to c, with 67% of its kinetic energy on Gd, 18% on S (10% on S2) and 15% on Sn. Under 40 cm⁻¹ the fit can be off by tens of cm⁻¹, and can hide a weak instability. A mode can be low because its atoms are heavy, so these shares needn't show which atom is held most loosely.", "At 600 K its phonons are strongly damped. Heat then also shifts their frequencies, which is left out, and can change the value by a third or more.", "A separate calculation of its harmonic spectrum, by frozen waves, found no imaginary mode at its own wavevectors.", "The remaining notes are on the crystal's structure and ground state.", "The magnetic order is undecided, since the lowest states are too close to rank with confidence."]}, "run_times": {"this_property": ["Drawing of randomly displaced supercells: 2 s on 4 vCPUs (Intel Xeon).", "r²SCAN single point, 62 runs (spin-polarised): from 30 s (72 atoms, 3 k-points) to 4.3 min (120 atoms, 12 k-points) on 16 vCPUs (AMD EPYC), summing to 69 min.", "PBEsol single point, 2 runs (24 atoms, spin-polarised): 22 s (36 k-points) and 30 s (96 k-points) on 16 vCPUs (AMD EPYC).", "PBEsol relaxation (24 atoms, 36 k-points, spin-polarised, 7 steps): 47 s on 16 vCPUs (AMD EPYC).", "PBEsol single point with band energies, 3 runs (24 atoms, 96 k-points, spin-polarised): from 42 s (bands at 33 k-points) to 83 s (bands at 74 k-points) on 16 vCPUs (AMD EPYC), summing to 3.0 min.", "PBEsol DFPT permittivity and Born charges with their ground state (24 atoms, 48 k-points, further k-points of its own for the field's response, spin-polarised): 3.1 min on 16 vCPUs (AMD EPYC).", "phono3py and FourPhonon, phonon Boltzmann transport with three-phonon scattering and randomly sampled four-phonon processes, after a fit of force constants to given forces (24 atoms, 225 three-phonon q-points): 3.0 min on 16 vCPUs (AMD EPYC).", "Together these used 21 vCPU-hours."]}}